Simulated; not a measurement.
{"step": "SiBr2Cl2* → SiBrCl2* + Br*", "face": "tetragonal MoSi₂(110)", "about": "Part of a network of reactions for the thermal atomic layer deposition of MoSi2 on itself. The slab was cut from the crystal at rev-vdW-DF2's lattice (a = 3.215, c = 7.867 Å), and is 6.8 Å thick, with its lowest 50% of atoms held and Mo and Si outermost. In rev-vdW-DF2 its surface energy is 8% above that of the lowest face that was tried, (112), at chemical potentials midway between those of the film's equilibria with its two neighbouring solids. In rev-vdW-DF2's tests of this slab with Cl, CO and an adatom, a finer k-mesh than the energies' moved an energy of adsorption by up to 0.005 eV (0.2%), a wider cell (where the site was the same) by 0.007 eV (0.3%), and more held layers by 0.04 eV (2.1%), where the percentages are of those energies' mean size. The film is taken to be this form of the crystal, though it may grow in another, or be amorphous.", "method": "Plane-wave PAW DFT in our DFT code. rev-vdW-DF2 made the structures and vibrations, from starts that learned potentials proposed, and r²SCAN+rVV10, optB88-vdW and RPBE are single points on those structures. optB88-vdW is close kin to rev-vdW-DF2, so their agreement shows little, and RPBE has no dispersion, so it binds large fragments too weakly. A star marks what is adsorbed. Each fragment is alone in its cell on a clean face, where a film that grows is crowded and rough. Energies are electronic, with no zero-point energy unless they say so. The slab is Mo28Si56, with its lowest 42 atoms held, in a cell of 1.25 nm² by 25 Å, with a dipole correction. Its k-mesh is 2×2 shifted for structures and 3×3 for energies, which are extrapolated from a Gaussian smearing of 0.2 eV. Each energy had a search for lower electronic states. rev-vdW-DF2's also tested for a magnet, and the other methods have spin only where it found one. Wavenumbers are with the slab held still, so by the reduced mass the stretch of a bond to one of its atoms is too low, by up to about half where that atom is much the lighter. Reactants and products are each at their lowest found, and apart, from runs that aren't among those timed here. For a metal complex that any cycle doses, a whole silane, H2, O2, O3 and N2O, that is only among the forms in which it lands from the gas. Free molecules and solids were relaxed in rev-vdW-DF2 too, in cells and meshes of their own, and each method has one cutoff for them and the slab. Atoms count as bonded within 1.22 times the sum of their covalent radii plus 0.1 Å, and hollows of different stacking aren't told apart.", "search": "The learned potential PET-MAD began 18 scans and 40 guesses with the bonds half made, and refined the lowest, which it also tried at 24 other places. Another learned potential climbed from 32 copies of the lowest tops. DFT tried 4 of the lowest paths, and a lower one may exist. Moves between sites and conformers are taken to be faster than the step. One calculator jumped between all these structures, which is the likely cause of any warning on its trajectory's energy.", "known_errors": ["Against 15 barriers of small molecules on Ru, Rh, Ir and NiAl, derived from measurements (three are those of functionals that match molecular beams, one of them RPBE), the mean absolute error was 0.41 eV (46% of the mean size) in rev-vdW-DF2, 0.50 (55%) in r²SCAN+rVV10, 0.35 (39%) in optB88-vdW and 0.16 (18%) in RPBE. On average rev-vdW-DF2 put the 7 from the gas 0.56 eV (77%) too low, the 5 splittings on the surface 0.29 eV (31%) too low and the 3 recombinations 0.28 eV (22%) too high. In rev-vdW-DF2, 29 differences between them of over 0.2 eV (0.87 on average) were 58% off, and 86% had the right sign. So rev-vdW-DF2 missed our pass mark (0.2 eV and 25%, with differences under 50% off and 85% right in sign). RPBE met it. Trends between faces are barely tested. No measured case had a halogen, a precursor or a large ligand, or was on Mo or a silicide.", "A random 162 steps were searched again on PET-MAD alone, about three times as hard and from another seed. In rev-vdW-DF2 its top was over 0.1 eV lower (about 14% of a typical barrier) in 24, and that much higher in 11. Only 10 of the lower ones were converged saddles that lead to the products, and those were at most 0.5 eV lower.", "As a test of the program alone, VASP made r²SCAN+rVV10 single points on the same structures for 1099 steps of smaller fragments without spin. Its barriers differed from our DFT code's by a mean 0.004 eV (0.6% of their mean size), and by at most 0.03."], "outcome": "The top is a saddle that was converged on DFT's forces, with a negative curvature along its mode. DFT relaxations from its two sides gave the structures before and after it. Those could stop at 0.05 eV/Å, so either may be a shelf and no true minimum.", "top_above_the_reactants_eV": {"rev-vdW-DF2": 0.28, "r²SCAN+rVV10": 0.25, "optB88-vdW": 0.28, "RPBE": 0.24, "range": "0.04 eV, 15% of their mean size (0.03 eV without RPBE)"}, "top_above_the_free_molecule_eV": {"rev-vdW-DF2": -1.99, "r²SCAN+rVV10": -1.85, "optB88-vdW": -2.03, "RPBE": -0.52, "range": "1.51 eV, 95% of their mean size (0.18 eV without RPBE)", "signs": "agree"}, "reaction_energy_eV": {"rev-vdW-DF2": -0.52, "r²SCAN+rVV10": -0.53, "optB88-vdW": -0.49, "RPBE": -0.54, "range": "0.05 eV, 10% of their mean size (0.04 eV without RPBE)", "signs": "agree"}, "rates": {"about": "By transition-state theory, at kT/h over the highest in free energy of the top and the two sides, with no tunnelling, diffusion or count of equivalent paths. Where two fragments meet, a constant is per site, and is to be multiplied by both coverages. The adsorbate's atoms vibrate harmonically on a rigid slab, with imaginary modes and those under 50 cm⁻¹ raised to that, which understates the entropy of what is loosely bound.", "°C": [200, 300, 400], "forward": {"rev-vdW-DF2_zero_point_change_to_the_top_eV": 0.0, "rev-vdW-DF2_prefactor_over_the_top_at_300_°C_per_s": "3.1e+12", "log10_rate_constant_per_s": {"rev-vdW-DF2": [9.4, 10.0, 10.4], "r²SCAN+rVV10": [9.8, 10.3, 10.6], "optB88-vdW": [9.5, 10.0, 10.4], "RPBE": [9.9, 10.4, 10.7], "range": [0.5, 0.4, 0.3], "range_without_RPBE": [0.4, 0.3, 0.2]}}, "backward": {"rev-vdW-DF2_zero_point_change_to_the_top_eV": 0.01, "rev-vdW-DF2_prefactor_over_the_top_at_300_°C_per_s": "1.6e+12", "log10_rate_constant_per_s": {"rev-vdW-DF2": [3.6, 5.1, 6.2], "r²SCAN+rVV10": [3.9, 5.3, 6.3], "optB88-vdW": [3.9, 5.4, 6.4], "RPBE": [3.8, 5.3, 6.3], "range": [0.3, 0.3, 0.2], "range_without_RPBE": [0.3, 0.3, 0.2]}}, "from_the_gas": {"about": "Of an ideal gas that is trapped at every collision, and then either leaves or takes this step, on 15 sites a nm².", "collisions_per_site_and_s_at_10_Pa": [5000.0, 4600.0, 4200.0], "log10_chance_per_collision": {"rev-vdW-DF2": [0.0, 0.0, 0.0], "r²SCAN+rVV10": [0.0, 0.0, 0.0], "optB88-vdW": [0.0, 0.0, 0.0], "RPBE": [-0.1, -0.5, -0.9], "range": [0.1, 0.5, 0.9], "range_without_RPBE": [0.0, 0.0, 0.0]}}}, "in_rev-vdW-DF2": {"apart": {"SiBr2Cl2*": "Si to 1 Si; Cl to 1 Mo; Br to 1 Mo (×2)", "Br*": "Br to 1 Mo", "SiBrCl2*": "Cl to 1 Mo; Si to 1 Mo and 1 Si; Br to 1 Mo"}, "along_the_path": {"before": {"eV_against_the_top_on_the_structures_mesh": -0.3, "parting_Si2–Br5_Å": 2.55, "bonded": "Si to 1 Si; Cl to 1 Mo; Br to 1 Mo (×2)"}, "top": {"eV_against_the_top_on_the_structures_mesh": 0.0, "parting_Si2–Br5_Å": 4.08, "bonded": "Si to 1 Si; Cl to 1 Mo; Br to 1 Mo; Br to 1 Mo and 1 Si"}, "after": {"eV_against_the_top_on_the_structures_mesh": -0.01, "parting_Si2–Br5_Å": 4.25, "bonded": "Si to 1 Si; Cl to 1 Mo; Br to 1 Mo; Br to 1 Mo and 1 Si"}}, "at_the_top": {"bonds_to_the_slab_Å": {"Si2–Si(s)": [2.36], "Cl3–Mo(s)": [2.69], "Br4–Mo(s)": [2.78], "Br5–Mo(s)": [2.69], "Br5–Si(s)": [2.81]}, "own_bonds_Å": {"Cl1–Si2": 2.07, "Si2–Cl3": 2.19, "Si2–Br4": 2.38}, "bader_charge_e": -0.99, "bader_charges_e": {"Cl1": -0.71, "Si2": 1.46, "Cl3": -0.69, "Br4": -0.55, "Br5": -0.51}, "work_function_eV": {"clean": 4.45, "with_it": 4.8}, "d_band_centre_of_the_bonded_atoms_when_clean_eV": -0.11, "largest_move_of_a_slab_atom_Å": 0.2, "wavenumbers_cm-1": "14 41 44 51 68 80 108 117 134 142 159 200 324 380 527", "structure_Å": "Cl1 0.00 0.00 4.27; Si2 0.28 -1.00 2.48; Cl3 2.39 -1.57 2.62; Br4 -1.16 -2.89 2.68; Br5 -1.26 2.78 2.39; Si(s) 0.01 -0.64 0.17; Mo(s) 2.63 -1.27 -0.04; Mo(s) -1.65 -2.76 -0.05; Si(s) -1.65 4.27 0.04; Mo(s) -0.84 1.78 -0.07"}}, "doubts": ["Some of these results are doubtful; see the notes after them."], "notes_on_the_results": {"doubts": ["On a rigid slab the saddle has no imaginary mode, so its lowest one is left out of the rates."]}, "run_times": ["a search for a fragment's poses with the learned potential PET-MAD (89 atoms): 947 s on 16 vCPUs (AMD EPYC).", "a search for a step's saddles with the learned potential PET-MAD (89 atoms): 1,365 s on 16 vCPUs (AMD EPYC).", "rev-vdW-DF2 search for a saddle and its ends in our DFT code, with the learned potential PET-MAD choosing the steps, 2 runs (89 atoms): 254 to 1,458 s each on 16 vCPUs (AMD EPYC).", "rev-vdW-DF2 relaxation of a slab in our DFT code (84 atoms): 23 s on 16 vCPUs (AMD EPYC).", "rev-vdW-DF2 single point on a slab in our DFT code, with a search for lower electronic states, 3 runs (84 to 89 atoms): 23 to 479 s each on 16 vCPUs (AMD EPYC, Intel Xeon).", "r²SCAN+rVV10 single point on a slab in our DFT code, with a search for lower electronic states, 2 runs (84 to 89 atoms): 89 to 132 s each on 16 vCPUs (AMD EPYC).", "optB88-vdW single point on a slab in our DFT code, with a search for lower electronic states, 2 runs (84 to 89 atoms): 34 to 73 s each on 16 vCPUs (AMD EPYC, Intel Xeon).", "RPBE single point on a slab in our DFT code, with a search for lower electronic states, 2 runs (84 to 89 atoms): 37 to 66 s each on 16 vCPUs (AMD EPYC, Intel Xeon).", "searches for saddles and their ends with a learned potential, and not DFT (89 atoms): 17 s on one shared H100.", "rev-vdW-DF2 force constants of an adsorbate by finite differences in our DFT code (89 atoms): 344 s on 16 vCPUs (AMD EPYC)."]}